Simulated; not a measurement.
{"material": "amorphous Ga₆₄Zn₂₄W₁₂ oxide", "family": "amorphous oxide semiconductors", "design": {"base": "Ga", "second": "Zn", "second_percent": 24, "third": "W", "third_percent": 12, "fourth": null, "fourth_percent": 0}, "nominal_atomic_percent": {"Ga": 25.0, "O": 60.94, "W": 4.69, "Zn": 9.38}, "method": "One cell of this glass, which learned potentials quenched from the melt and DFT then relaxed. One cell's values scatter about the glass's. Springs kept the hot anions from pairing. So fast a quench leaves more disorder than a real glass has, and the composition may really crystallise or unmix. VASP then calculated the cells in r²SCAN+rVV10 at one k-point, without spin. A cell counts as relaxed if no force is over 0.15 eV/Å. A learned potential proposes how the ions follow a strain or a field, and directions in which it slides are pinned. That can leave one cell's modulus a fifth too high. The moduli are Voigt's averages, an upper bound. Neighbours are counted within 1.32 times the cation's usual distance to its three nearest anions, and their means are over the cations. The mean bond length averages each kind of bond's median. The formation energy is from the elements' crystals and molecules, whose runs had their own cutoff and k-meshes, with no correction. The electrons' responses are plain r²SCAN's. The spectrum is of independent electrons on a finer mesh, with the empty bands raised by HSE06's shift. Tauc's line is fitted where α is 30,000 to 200,000 per cm, and no gap is given where it ends well below the cells' lowest transitions. The index is at 633 nm, from ε∞ in a finite field, with that spectrum's dispersion.", "check_against_measurements": {"summary": "Against measurements on dense films and bulk glasses of oxides and oxynitrides, this method's mean error, and its root-mean-square error in a change, were: density 1% low and 5% (45 cases); Young's modulus 18% low and 21% (29 cases); index 1% high and 3% (34 cases); dielectric constant κ 3% low and 37% (76 cases); Tauc gap 13% low and 23% (31 cases, and 1 with no value). Over amorphous materials of all sorts, they were 1% high and 2% for 50 bond lengths, and 1% high and 13% for 53 coordination numbers. No formation energy or thermal conductivity was compared.", "properties": {"density": {"bar": "met", "least_change_taken_as_resolved": "12%"}, "Young's modulus": {"bar": "missed, with an error in a change of 21% (23% among films), against a bar of 11% and 64% for predicting no change", "least_change_taken_as_resolved": "26%"}, "refractive index": {"bar": "missed, with an error in a change of 4.1% among films, against a bar of 3.5% and 19% for predicting no change", "least_change_taken_as_resolved": "7%"}, "dielectric constant κ": {"bar": "missed, with an error in a change of 37% (45% among films), against a bar of 15% and 90% for predicting no change", "least_change_taken_as_resolved": "57%"}, "mean bond length": {"bar": "missed, with an error in a change of 2.7% among films, against a bar of 2% and 22% for predicting no change", "least_change_taken_as_resolved": "4%"}, "mean coordination number": {"bar": "missed, with an error in a change of 13% (15% among films), against a bar of 10% and 69% for predicting no change", "least_change_taken_as_resolved": "17%"}}}, "atoms_in_the_cell": {"Ga": 24, "O": 60, "W": 5, "Zn": 9}, "density_g_per_cm3": 5.578, "youngs_modulus_gpa": 88.036, "mean_coordination": 4.605, "mean_bond_length_angstrom": 1.911, "formation_energy_ev_per_atom": -1.968, "static_dielectric_constant": 11.801, "refractive_index": 1.922, "bulk_modulus_gpa": 78.313, "shear_modulus_gpa": 33.534, "electronic_dielectric_constant": 3.563, "hse06_gap_between_levels_at_gamma_ev": 3.79, "failures": [], "structure_from_the_learned_potential": {"cubic_cell_side_angstrom": 10.789, "positions_angstrom": {"Ga": [[5.854, 6.554, 4.988], [2.088, 9.569, 5.277], [8.217, 6.341, 7.144], [6.54, 9.327, 6.67], [5.837, 8.311, 0.624], [8.212, 1.248, 7.479], [1.322, 1.689, 2.276], [9.094, 4.579, 0.659], [5.762, 6.403, 9.389], [4.867, 9.809, 3.754], [3.89, 7.887, 6.906], [9.071, 1.288, 10.557], [8.761, 5.468, 3.851], [3.668, 9.975, 1.229], [9.596, 0.423, 4.261], [5.903, 4.096, 3.909], [4.423, 2.113, 2.532], [7.569, 8.554, 3.591], [3.273, 10.454, 7.882], [3.339, 2.262, 8.155], [3.115, 5.169, 8.351], [2.437, 3.591, 0.076], [6.053, 4.007, 7.298], [2.796, 6.874, 0.348]], "O": [[2.19, 6.255, 1.971], [6.955, 7.537, 6.415], [2.7, 1.172, 6.807], [5.099, 4.615, 9.81], [2.168, 0.274, 1.298], [8.757, 1.015, 5.763], [6.093, 4.88, 5.7], [5.027, 0.355, 2.35], [9.407, 6.581, 0.252], [0.283, 9.112, 1.793], [10.578, 1.637, 3.268], [5.963, 3.174, 2.117], [0.241, 3.168, 6.686], [6.834, 2.388, 6.977], [1.225, 3.324, 1.382], [9.386, 1.75, 8.787], [4.861, 9.381, 7.437], [2.606, 5.283, 10.125], [4.976, 5.625, 3.496], [3.546, 10.491, 4.764], [0.787, 4.836, 4.524], [2.78, 2.162, 3.356], [9.304, 5.647, 5.659], [0.452, 10.119, 4.648], [6.493, 2.257, 10.081], [10.35, 4.532, 10.049], [10.045, 5.353, 7.836], [2.36, 8.979, 6.993], [8.735, 2.725, 0.803], [9.7, 4.682, 2.414], [7.406, 6.773, 3.87], [10.086, 6.981, 3.383], [6.428, 9.587, 4.745], [1.013, 7.09, 9.515], [2.374, 8.74, 0.306], [6.824, 7.842, 9.891], [5.016, 9.854, 10.788], [6.996, 5.368, 8.222], [4.675, 6.935, 0.216], [4.182, 8.645, 2.499], [7.955, 0.972, 3.25], [9.093, 7.521, 8.37], [6.958, 8.95, 1.944], [4.312, 7.568, 5.17], [1.962, 2.949, 9.167], [4.047, 2.904, 0.71], [7.788, 3.812, 3.976], [9.177, 9.35, 3.889], [7.43, 10.356, 7.95], [1.802, 10.538, 9.2], [7.227, 4.876, 0.471], [1.811, 5.504, 7.036], [7.78, 10.761, 10.684], [4.267, 6.612, 8.147], [4.316, 0.897, 8.849], [5.205, 2.389, 4.43], [10.784, 0.778, 0.348], [10.266, 9.262, 10.023], [1.746, 8.054, 4.161], [4.155, 3.8, 7.553]], "W": [[0.298, 4.854, 6.232], [10.209, 6.423, 9.456], [0.937, 10.026, 10.667], [0.106, 8.539, 3.426], [5.938, 3.605, 0.257]], "Zn": [[3.44, 1.668, 5.121], [0.032, 3.062, 8.765], [8.288, 9.086, 9.512], [8.945, 2.677, 2.734], [0.891, 4.942, 2.512], [7.143, 1.911, 4.898], [7.055, 0.139, 1.759], [5.99, 0.279, 9.597], [3.472, 6.893, 3.295]]}}, "structure_relaxed_by_dft": {"cubic_cell_side_angstrom": 10.722, "positions_angstrom": {"Ga": [[5.785, 6.511, 4.963], [2.07, 9.517, 5.296], [8.117, 6.294, 7.078], [6.492, 9.294, 6.651], [5.769, 8.214, 0.659], [8.169, 1.24, 7.462], [1.293, 1.731, 2.267], [8.897, 4.726, 0.678], [5.797, 6.256, 9.427], [4.818, 9.677, 3.755], [3.879, 7.805, 6.877], [8.933, 1.375, 10.512], [8.735, 5.418, 3.898], [3.653, 9.959, 1.199], [9.549, 0.437, 4.232], [5.875, 4.055, 3.935], [4.403, 2.097, 2.533], [7.529, 8.494, 3.609], [3.198, 10.35, 7.883], [3.268, 2.206, 8.086], [3.173, 5.108, 8.245], [2.489, 3.549, 0.049], [6.015, 3.936, 7.303], [2.697, 6.881, 0.229]], "O": [[2.076, 6.32, 1.881], [6.891, 7.502, 6.384], [2.625, 1.097, 6.748], [5.115, 4.451, 9.696], [2.14, 0.337, 1.282], [8.703, 0.943, 5.757], [6.071, 4.864, 5.717], [4.98, 0.33, 2.343], [9.374, 6.632, 0.252], [0.283, 9.088, 1.767], [10.472, 1.7, 3.241], [5.979, 3.136, 2.114], [0.367, 3.113, 6.541], [6.755, 2.31, 6.926], [1.238, 3.34, 1.334], [9.313, 1.833, 8.753], [4.812, 9.332, 7.416], [2.629, 5.221, 10.003], [4.897, 5.557, 3.496], [3.502, 10.431, 4.71], [0.809, 4.838, 4.403], [2.749, 2.214, 3.345], [9.309, 5.585, 5.729], [0.47, 10.082, 4.59], [6.439, 2.15, 9.891], [10.21, 4.536, 10.081], [10.354, 5.244, 7.881], [2.313, 8.853, 7.001], [8.327, 2.837, 0.756], [9.592, 4.645, 2.394], [7.359, 6.704, 3.874], [10.018, 6.92, 3.399], [6.409, 9.575, 4.739], [1.112, 7.081, 9.516], [2.356, 8.79, 0.257], [6.81, 7.758, 9.866], [5.009, 9.769, 10.704], [7.052, 5.256, 8.21], [4.6, 6.853, 0.19], [4.176, 8.557, 2.429], [7.899, 0.957, 3.228], [9.104, 7.403, 8.258], [6.924, 8.856, 1.954], [4.303, 7.614, 5.1], [1.915, 2.899, 9.109], [4.102, 2.85, 0.695], [7.754, 3.773, 4.025], [9.14, 9.282, 3.895], [7.383, 10.285, 7.962], [1.681, 10.557, 9.117], [7.062, 5.026, 0.414], [1.995, 5.496, 6.822], [7.752, 10.694, 10.661], [4.366, 6.518, 8.069], [4.222, 0.862, 8.849], [5.162, 2.353, 4.416], [10.634, 0.85, 0.407], [10.174, 9.215, 9.957], [1.74, 7.995, 4.162], [4.12, 3.701, 7.425]], "W": [[0.428, 4.814, 6.141], [10.224, 6.405, 9.4], [0.883, 10.04, 10.62], [0.118, 8.479, 3.401], [6.017, 3.48, 0.248]], "Zn": [[3.38, 1.668, 5.097], [0.021, 3.14, 8.704], [8.238, 9.013, 9.548], [8.81, 2.683, 2.69], [0.853, 4.944, 2.413], [7.063, 1.805, 4.894], [6.982, 0.109, 1.754], [5.945, 0.207, 9.469], [3.431, 6.821, 3.188]]}}, "run_times": ["melt and quench on the learned potential PET-MAD-S 1.6 (with VASP's single points, to correct its pressure), 6 runs (98 to 103 atoms): 2,036 to 3,892 s each on 16 vCPUs (AMD EPYC, Intel Xeon).", "r²SCAN+rVV10 relaxation in VASP, 6 runs (98 to 103 atoms): 1,090 to 12,716 s each on 16 vCPUs (AMD EPYC, Intel Xeon).", "r²SCAN response to a field in VASP, 4 runs (98 to 103 atoms): 1,834 to 3,022 s each on 16 vCPUs (AMD EPYC, Intel Xeon).", "r²SCAN+rVV10 force constants in VASP, 4 runs (98 to 103 atoms): 1,467 to 1,907 s each on 16 vCPUs (AMD EPYC).", "r²SCAN+rVV10 elastic constants in VASP, 6 runs (98 to 103 atoms): 1,616 to 3,596 s each on 16 vCPUs (AMD EPYC, Intel Xeon).", "HSE06 levels in VASP, 4 runs (98 to 103 atoms): 235 to 629 s each on 16 vCPUs (AMD EPYC, Intel Xeon).", "r²SCAN optical spectrum in VASP, 4 runs (98 to 103 atoms): 1,834 to 2,684 s each on 16 vCPUs (AMD EPYC)."]}